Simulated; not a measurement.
{"formula": "Zn", "space_group": "P6_3/mmc", "property": "sound speeds, the Debye temperature, and rough estimates of the thermal conductivity", "method": {"name": "Christoffel's equation for sound, starting from the crystal as relaxed in vdW-DF2", "program": "VASP 6.6.1", "run_in": "vdW-DF2", "by_quantity": ["Debye temperature, longitudinal speed of sound, transverse speed of sound: vdW-DF2, from the elastic constants"], "in_general": "The elastic constants, from strained cells in the ground state's own method, give the speeds and the Debye temperature. Cahill's model gives the conductivity of a glass, and Slack's formula a rough one for the crystal, with no scattering calculated and the anharmonicity guessed from Poisson's ratio. In our test on 51 measured crystals, with r²SCAN's elastic constants, Slack's was typically off by a factor of 2.6, either way. The ground state's own program gives the stresses. Our own scripts fit the elastic constants to them, and apply the published formulas."}, "values": {"longitudinal_sound_speed_of_a_polycrystal_in_km/s": 2.86, "shear_sound_speed_of_a_polycrystal_in_km/s": 1.56, "Debye_mean_of_the_sound_speeds_in_km/s": 1.48, "highest_sound_speed_in_any_direction_in_km/s": 4.14, "lowest_sound_speed_in_any_direction_in_km/s": 0.92, "acoustic_impedance_of_a_polycrystal_in_MRayl": 15.8, "Debye_temperature_from_the_elastic_constants_in_K": 163, "least_lattice_thermal_conductivity_at_300_K_by_Cahill's_model_in_W/(m_K)": 0.45, "lattice_thermal_conductivity_at_300_K_by_Slack's_formula_in_W/(m_K)": null}, "structure": {"cell": {"a": 2.678, "c": 6.318}, "sites": [["Zn", "2c", "1/3", "2/3", 0.25]], "relaxed_in": "vdW-DF2", "starting_structure": "a measured one from the Crystallography Open Database"}, "notes_on_the_results": {"notes": ["Sound, from the elastic constants by VASP's vdW-DF2: in a polycrystal 2.86 km/s lengthwise and 1.56 in shear, from a bulk modulus of 27.2 GPa, a shear modulus of 13.5 GPa and a density of 5.53 g/cm³. Its acoustic impedance is 15.8 MRayl.", "The three waves' speeds in km/s are 4.14, 2.38 and 0.92 along a; 1.92, 0.92 and 0.92 along c. Over all directions they range from 0.92 to 4.14.", "Debye temperature: 163 K, from a mean speed of 1.48 km/s, which is over the single crystal's directions and weights the slowest waves most.", "Cahill's model gives 0.45 W/(m K) at 300 K for the conductivity that its lattice would have as a glass, which is roughly the least that it could have.", "In vdW-DF2 it is a metal, whose electrons carry and scatter heat, so Slack's estimate is left out."]}, "run_times": {"this_calculation": ["The learned potential PET-OMat, finite-difference Hessian to precondition DFT's relaxation, 4 runs (2 atoms): 1 to 9 s each on 4 vCPUs (AMD EPYC), summing to 20 s.", "VASP, vdW-DF2 relaxation in a fixed cell for the elastic constants, 4 runs (2 atoms, 11,700 k-points): from 67 s (1 step) to 16 min (6 steps) on 16 vCPUs, summing to 28 min.", "Together these used 7.4 vCPU-hours."]}}